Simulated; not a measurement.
{"material": "amorphous Sn₄₈In₃₂W₂₀ oxide", "family": "amorphous oxide semiconductors", "design": {"base": "Sn", "second": "In", "second_percent": 32, "third": "W", "third_percent": 20, "fourth": null, "fourth_percent": 0}, "nominal_atomic_percent": {"In": 10.53, "O": 67.11, "Sn": 15.79, "W": 6.58}, "method": "One cell of this glass, which learned potentials quenched from the melt and DFT then relaxed. One cell's values scatter about the glass's. Springs kept the hot anions from pairing. So fast a quench leaves more disorder than a real glass has, and the composition may really crystallise or unmix. VASP then calculated the cells in r²SCAN+rVV10 at one k-point, without spin. A cell counts as relaxed if no force is over 0.15 eV/Å. A learned potential proposes how the ions follow a strain or a field, and directions in which it slides are pinned. That can leave one cell's modulus a fifth too high. The moduli are Voigt's averages, an upper bound. Neighbours are counted within 1.32 times the cation's usual distance to its three nearest anions, and their means are over the cations. The mean bond length averages each kind of bond's median. The formation energy is from the elements' crystals and molecules, whose runs had their own cutoff and k-meshes, with no correction. The electrons' responses are plain r²SCAN's. ε∞ is from our DFT code, by perturbation theory on a 3×3×3 mesh, with the cells as VASP had relaxed them. The ions' part of κ is VASP's, with Born charges from a finite field at one k-point. The spectrum is VASP's, of independent electrons on a 3×3×3 mesh, with the empty bands raised by HSE06's shift. Tauc's line is fitted where α is 30,000 to 200,000 per cm, and no gap is given where it ends well below the cells' lowest transitions. The index is at 633 nm, from our DFT code's ε∞, with that spectrum's dispersion.", "check_against_measurements": {"summary": "Against measurements on dense films and bulk glasses of oxides and oxynitrides, this method's mean error, and its root-mean-square error in a change, were: density 1% low and 5% (45 cases); Young's modulus 18% low and 21% (29 cases); index 1% high and 3% (34 cases); dielectric constant κ 3% low and 37% (76 cases); Tauc gap 13% low and 23% (31 cases, and 1 with no value). Over amorphous materials of all sorts, they were 1% high and 2% for 50 bond lengths, and 1% high and 13% for 53 coordination numbers. No formation energy or thermal conductivity was compared. Those cases had ε∞ from VASP's finite field at one k-point, so the index and κ with our DFT code's ε∞ haven't been compared with measurements.", "properties": {"density": {"bar": "met", "least_change_taken_as_resolved": "12%"}, "Young's modulus": {"bar": "missed, with an error in a change of 21% (23% among films), against a bar of 11% and 64% for predicting no change", "least_change_taken_as_resolved": "26%"}, "refractive index": {"bar": "missed, with an error in a change of 4.1% among films, against a bar of 3.5% and 19% for predicting no change", "least_change_taken_as_resolved": "7%"}, "dielectric constant κ": {"bar": "missed, with an error in a change of 37% (45% among films), against a bar of 15% and 90% for predicting no change", "least_change_taken_as_resolved": "57%"}, "mean bond length": {"bar": "missed, with an error in a change of 2.7% among films, against a bar of 2% and 22% for predicting no change", "least_change_taken_as_resolved": "4%"}, "mean coordination number": {"bar": "missed, with an error in a change of 13% (15% among films), against a bar of 10% and 69% for predicting no change", "least_change_taken_as_resolved": "17%"}}}, "atoms_in_the_cell": {"In": 12, "O": 68, "Sn": 16, "W": 6}, "density_g_per_cm3": 6.653, "youngs_modulus_gpa": 95.881, "mean_coordination": 5.588, "mean_bond_length_angstrom": 2.055, "formation_energy_ev_per_atom": -1.868, "static_dielectric_constant": 13.843, "refractive_index": 2.092, "tauc_gap_ev": 3.099, "bulk_modulus_gpa": 78.901, "shear_modulus_gpa": 36.949, "electronic_dielectric_constant": 4.177, "hse06_gap_between_levels_at_gamma_ev": 2.889, "failures": [], "structure_from_the_learned_potential": {"cubic_cell_side_angstrom": 11.111, "positions_angstrom": {"In": [[8.302, 0.075, 2.01], [4.036, 8.989, 5.198], [5.127, 1.042, 3.997], [0.378, 5.845, 8.812], [0.434, 8.64, 5.754], [9.659, 8.551, 10.948], [2.383, 6.378, 3.614], [11.008, 2.975, 2.919], [6.46, 2.681, 1.236], [10.996, 4.836, 5.549], [7.585, 9.23, 5.161], [1.869, 0.072, 3.269]], "O": [[2.542, 2.484, 5.833], [3.422, 1.528, 2.873], [7.242, 9.739, 7.264], [10.835, 4.941, 10.506], [2.744, 1.394, 11.077], [8.229, 7.704, 3.684], [3.627, 2.923, 8.778], [10.378, 6.856, 5.277], [3.704, 0.603, 7.643], [1.115, 1.363, 8.048], [2.478, 5.626, 8.627], [8.794, 2.984, 9.053], [5.758, 10.678, 5.314], [0.597, 7.432, 7.605], [9.662, 9.467, 6.161], [6.395, 0.947, 2.379], [8.189, 1.821, 0.373], [1.022, 1.523, 1.853], [4.283, 6.876, 2.538], [0.546, 0.226, 4.959], [6.136, 5.468, 4.607], [2.177, 8.218, 4.574], [10.844, 1.992, 10.363], [10.891, 4.237, 7.593], [2.985, 8.17, 9.71], [9.586, 1.017, 7.015], [9.943, 4.18, 1.64], [5.199, 10.497, 9.448], [8.926, 4.706, 4.695], [5.212, 5.147, 10.033], [8.304, 10.995, 9.529], [9.914, 10.41, 0.783], [1.683, 10.287, 10.228], [7.873, 2.214, 5.164], [5.104, 2.908, 5.052], [8.465, 10.701, 4.095], [4.702, 3.777, 1.477], [5.581, 8.819, 3.599], [8.449, 7.175, 10.041], [7.238, 7.37, 6.098], [1.412, 10.016, 1.644], [5.733, 6.852, 8.243], [6.553, 6.563, 1.637], [10.748, 8.893, 3.577], [7.041, 9.325, 1.459], [4.531, 9.162, 7.254], [3.684, 4.644, 3.797], [6.977, 4.602, 6.642], [6.895, 3.817, 3.042], [1.987, 5.073, 5.444], [9.997, 7.114, 1.569], [10.368, 9.495, 9.102], [10.861, 2.823, 4.972], [5.626, 7.792, 10.814], [0.183, 5.826, 3.321], [3.196, 10.942, 4.904], [2.688, 4.254, 10.931], [5.618, 1.907, 10.505], [1.616, 9.798, 7.078], [4.082, 9.191, 1.238], [7.548, 4.362, 0.048], [4.508, 6.981, 5.707], [4.35, 4.695, 6.943], [9.599, 1.485, 2.945], [0.57, 7.742, 10.509], [6.353, 1.554, 7.82], [1.884, 6.861, 1.528], [1.544, 4.103, 2.125]], "Sn": [[9.384, 3.452, 10.991], [4.857, 8.503, 9.12], [6.896, 6.198, 10.716], [9.68, 1.011, 4.914], [2.226, 8.575, 0.514], [9.06, 10.28, 7.858], [2.886, 2.798, 1.42], [7.344, 1.561, 9.516], [5.599, 10.923, 7.301], [2.014, 0.583, 6.473], [1.173, 8.917, 8.821], [10.575, 2.342, 8.252], [0.317, 5.61, 1.236], [0.523, 0.352, 0.28], [3.989, 1.067, 9.597], [5.374, 5.226, 2.757]], "W": [[5.948, 6.268, 6.499], [3.616, 4.552, 9.465], [9.946, 7.358, 3.483], [3.558, 3.907, 5.546], [7.385, 3.917, 4.915], [5.588, 8.336, 1.838]]}}, "structure_relaxed_by_dft": {"cubic_cell_side_angstrom": 11.092, "positions_angstrom": {"In": [[8.294, 0.084, 2.002], [4.028, 8.968, 5.18], [5.135, 1.055, 3.997], [0.35, 5.859, 8.802], [0.435, 8.636, 5.737], [9.638, 8.547, 10.94], [2.38, 6.366, 3.603], [10.982, 2.977, 2.941], [6.431, 2.67, 1.22], [10.976, 4.831, 5.548], [7.559, 9.21, 5.143], [1.872, 0.066, 3.262]], "O": [[2.55, 2.477, 5.81], [3.424, 1.538, 2.879], [7.223, 9.712, 7.262], [10.811, 4.931, 10.488], [2.727, 1.39, 11.085], [8.201, 7.693, 3.669], [3.609, 2.913, 8.773], [10.344, 6.848, 5.279], [3.7, 0.607, 7.624], [1.123, 1.382, 8.029], [2.452, 5.628, 8.606], [8.771, 2.977, 9.036], [5.757, 10.668, 5.304], [0.591, 7.435, 7.587], [9.645, 9.455, 6.147], [6.38, 0.943, 2.368], [8.175, 1.812, 0.375], [1.013, 1.526, 1.865], [4.278, 6.873, 2.514], [0.547, 0.215, 4.949], [6.132, 5.46, 4.598], [2.166, 8.213, 4.551], [10.831, 1.99, 10.342], [10.868, 4.238, 7.587], [2.992, 8.146, 9.7], [9.573, 1.008, 7.015], [9.919, 4.167, 1.642], [5.174, 10.472, 9.445], [8.918, 4.669, 4.677], [5.185, 5.138, 10.033], [8.268, 10.961, 9.524], [9.92, 10.405, 0.786], [1.722, 10.306, 10.176], [7.852, 2.181, 5.167], [5.126, 2.925, 5.045], [8.442, 10.681, 4.082], [4.688, 3.787, 1.46], [5.592, 8.796, 3.599], [8.459, 7.141, 10.028], [7.224, 7.355, 6.094], [1.436, 9.996, 1.628], [5.73, 6.828, 8.24], [6.556, 6.55, 1.629], [10.727, 8.889, 3.558], [7.058, 9.321, 1.447], [4.524, 9.139, 7.235], [3.679, 4.633, 3.781], [6.969, 4.592, 6.626], [6.882, 3.801, 3.031], [1.997, 5.077, 5.441], [9.974, 7.093, 1.566], [10.358, 9.495, 9.096], [10.856, 2.803, 4.998], [5.636, 7.785, 10.795], [0.168, 5.813, 3.325], [3.198, 10.923, 4.896], [2.64, 4.244, 10.916], [5.587, 1.894, 10.478], [1.621, 9.788, 7.064], [4.092, 9.179, 1.235], [7.532, 4.348, 0.041], [4.484, 6.958, 5.683], [4.355, 4.687, 6.952], [9.575, 1.494, 2.949], [0.574, 7.745, 10.499], [6.373, 1.547, 7.781], [1.88, 6.843, 1.522], [1.54, 4.11, 2.149]], "Sn": [[9.368, 3.439, 10.974], [4.858, 8.482, 9.097], [6.884, 6.179, 10.681], [9.66, 0.993, 4.913], [2.244, 8.549, 0.515], [9.039, 10.257, 7.85], [2.876, 2.809, 1.432], [7.321, 1.555, 9.5], [5.586, 10.905, 7.289], [2.009, 0.583, 6.456], [1.181, 8.914, 8.807], [10.554, 2.344, 8.235], [0.312, 5.59, 1.235], [0.549, 0.362, 0.273], [3.947, 1.047, 9.587], [5.366, 5.222, 2.75]], "W": [[5.929, 6.247, 6.484], [3.586, 4.55, 9.45], [9.926, 7.346, 3.478], [3.556, 3.91, 5.54], [7.363, 3.884, 4.898], [5.604, 8.323, 1.829]]}}, "run_times": ["r²SCAN response to a field in our DFT code, 4 runs (101 to 102 atoms): 31 to 38 s each on one H100."]}